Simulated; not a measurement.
{"formula": "Nd5Co19B6", "space_group": "P6/mmm", "property": "magnetic ground state among collinear orders", "method": {"name": "r²SCAN", "program": "our DFT code", "known_error": "On metals of V to Ni other than oxides and halides in our tests, it told rightly whether a magnet has a net moment or is an antiferromagnet in 82 of 96, made strong magnets' net moments 14% too large on average, and gave moments to 13 of 22 that have no magnetic order. Its competing phases and elements may have used any of our builds. Put on one zero, their energies agreed within 0.13 meV per atom in nine of ten, but about one magnetic run in fifty ended in another state."}, "notes": ["The moments are spins alone, and a site's is that within a sphere whose radius is about 0.4 of its atom's shortest bond.", "A label such as Nd1 counts that element's sites, in the structure's order.", "Moments that are too large can reverse the polarisation's sign, as they do in iron.", "Nd is calculated as trivalent, with its 4f electrons held in the core, so their moment and levels are left out. Its PAW file is pslibrary's, regenerated with an added f projector that was set by agreement with VASP.", "r²SCAN puts the magnetic metals Cr, Fe and Co too low in energy beside many of their compounds, so one that has been made can seem unstable, most of all where that element is among its competing phases.", "In our tests r²SCAN made most magnetic metals' net moments too large, a few by over half. A weak moment can be several times too large, and even a large one may not be real."], "caution": "Some of these results are doubtful; see the notes after them.", "structure": {"cell": {"a": 5.121, "c": 16.457}, "sites": [["Nd", "1a", 0, 0, 0], ["Nd", "2e", 0, 0, 0.2043], ["Nd", "2e", 0, 0, 0.4086], ["Co", "3g", 0.5, 0, 0.5], ["Co", "4h", "1/3", "2/3", 0.2054], ["Co", "6i", 0.5, 0, 0.0872], ["Co", "6i", 0.5, 0, 0.3239], ["B", "2c", "1/3", "2/3", 0], ["B", "4h", "1/3", "2/3", 0.4127]], "relaxed_in": "r²SCAN", "starting_structure": "a measured one from the Crystallography Open Database"}, "values": {"magnetic_order_without_4f_moments": "ferromagnetic", "kind_of_order_is_decided_in_this_method": false, "net_moment_without_4f_moments_μB_per_formula_unit": 18.89, "magnetisation_without_4f_moments_T": 0.59, "site_moments_without_4f_moments_μB": {"Nd1": -0.19, "Nd2": -0.21, "Nd3": -0.11, "Co1": 0.04, "Co2": 1.93, "Co3": [1.28, 1.03], "Co4": [1.39, 1.34], "B1": -0.08, "B2": -0.03}, "spin_polarisation_at_fermi_level_percent_without_4f_moments": -42, "list_of_orders": [{"order": "parallel spins with another filling of the orbitals", "energy_meV_per_magnetic_atom": -8.0}, {"order": "spins opposed in none of the Co2–Co3 pairs at 2.44 Å, none of the Co2–Co4 pairs at 2.44 Å, all of the Co3–Co3 pairs at 2.87 Å and all of the Co4–Co4 pairs at 5.79 Å", "energy_meV_per_magnetic_atom": -3.3}, {"order": "spins opposed in none of the Co2–Co3 pairs at 2.44 Å, none of the Co2–Co4 pairs at 2.44 Å, all of the Co3–Co3 pairs at 2.87 Å and none of the Co4–Co4 pairs at 5.79 Å", "energy_meV_per_magnetic_atom": -0.2}, {"order": "parallel spins", "energy_meV_per_magnetic_atom": 0}, {"order": "spins opposed in all of the Co2–Co3 pairs at 2.44 Å, all of the Co2–Co4 pairs at 2.44 Å, none of the Co3–Co3 pairs at 2.87 Å and all of the Co4–Co4 pairs at 5.79 Å (0.4 to 1.4 μB on Co)", "energy_meV_per_magnetic_atom": 178}]}, "ground_state": {"method": "r²SCAN", "program": "our DFT code", "energy_above_hull_meV_per_atom": 72}, "notes_on_the_results": {"notes": ["By their coarse meshes of k-points, the list's energies can be several meV off.", "The polarisation is averaged over about 0.1 eV, and is negative since it favours the minority spin.", "The magnetic order is undecided, since no other order was obtained on this structure. The values are for the one that reached it.", "This is the lowest state found from 74 collinear starts. The list's distances and energies, per magnetic atom, are from rougher runs with fewer k-points, on the structure to which parallel spins first relaxed. The lowest of them is this state. The list leaves out further states, from +1.3 up. The atoms that count as magnetic here are 84% of the Co.", "Parallel spins gain 9.6 meV per magnetic atom by a distortion that changes the crystal's symmetry, to which an opposed start led. No other order was obtained there, so none is compared with it.", "A distortion to a lower symmetry strains the crystal by up to 0.3% and shifts atoms by up to 0.02 Å, which is averaged out in the structure that is given."]}}